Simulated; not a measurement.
{"material": "amorphous In₅₇Zn₄₃ oxide", "nominal_atomic_percent": {"In": 24.95, "O": 56.24, "Zn": 18.82}, "how_its_cells_were_made": "The learned potential PET-MAD-S 1.6 cooled 6 melts of about 99 atoms (starting temperature 2900 to 3500 K) at 64 to 230 K/ps, with its pressure corrected to DFT's, to 45% of their starting temperature, and then to 300 K in a few ps. VASP, in r²SCAN+rVV10 without spin, then relaxed each glass's atoms and volume at 0 K. Springs kept the hot anions from pairing. So fast a quench leaves more disorder than a real glass has, and the composition may really crystallise or unmix.", "cell": "Number 4 of 6. One cell's values scatter about the glass's.", "atoms_in_the_cell": {"In": 26, "O": 58, "Zn": 19}, "structure": {"method": "A learned potential's quench, last relaxed in r²SCAN+rVV10 by our DFT code.", "cubic_cell_side_angstrom": 10.884, "positions_angstrom": {"In": [[6.49, 1.14, 9.89], [9.5, 5.28, 0.08], [4.15, 3.54, 7.99], [9.37, 5.21, 6.65], [6.69, 4.56, 9.68], [2.25, 0.52, 9.07], [3.36, 8.49, 3.69], [3.46, 0.56, 5.97], [3.8, 5.61, 2.1], [8.54, 8.22, 3.32], [2.29, 5.5, 5.01], [9.06, 9.96, 0.83], [0.74, 10.02, 6.64], [9.61, 10.78, 8.83], [7.84, 2.48, 1.76], [3.97, 6.32, 9.8], [7.61, 2.07, 6.75], [2.64, 2.76, 3.24], [0.87, 7.59, 1.91], [6.54, 6.96, 1.03], [2.73, 0.1, 1.43], [0.27, 2.11, 0.81], [1.1, 2.51, 6.49], [1.13, 8.13, 9.81], [3.61, 8.29, 6.85], [1.31, 5.39, 8.08]], "O": [[2.79, 10.11, 7.51], [5.09, 7.16, 2.69], [2.4, 9.76, 10.46], [5.69, 8.2, 7.33], [10.76, 3.8, 7.55], [1.84, 8.62, 5.46], [2.33, 6.82, 0.34], [7.53, 10.69, 6.45], [7.47, 8.81, 1.6], [8.06, 4.05, 7.91], [2.62, 3.97, 1.45], [2.23, 1.64, 10.77], [8.23, 1.5, 8.73], [10.49, 8.4, 0.46], [4.37, 9.7, 1.85], [10.71, 6.33, 9.37], [2.76, 4.54, 9.49], [5.37, 7.84, 10.31], [3.91, 6.95, 5.31], [9.24, 1.81, 5.47], [2.91, 1.89, 7.58], [10.81, 3.66, 10.36], [8.19, 9.36, 9.55], [6.79, 0.24, 3.7], [5.18, 10.56, 9.49], [2.65, 4.38, 6.72], [7.29, 0.66, 0.88], [8.07, 3.59, 0.0], [1.35, 0.68, 5.27], [4.17, 1.7, 1.86], [0.06, 5.56, 1.5], [6.6, 3.21, 3.22], [10.16, 0.53, 10.77], [1.28, 1.29, 2.47], [7.13, 8.25, 4.8], [1.74, 9.44, 2.64], [10.36, 7.34, 3.53], [3.84, 4.47, 3.89], [2.25, 6.66, 3.19], [8.01, 6.14, 2.45], [10.76, 9.05, 8.37], [9.18, 4.65, 4.64], [4.03, 1.94, 4.6], [6.37, 5.3, 5.43], [8.37, 6.98, 7.29], [5.3, 5.36, 8.35], [0.46, 6.1, 6.2], [9.86, 9.37, 5.6], [5.26, 2.83, 9.79], [0.38, 0.89, 7.95], [1.11, 3.53, 4.55], [9.55, 10.23, 2.98], [4.33, 9.76, 5.11], [2.57, 7.22, 8.41], [5.21, 5.3, 0.47], [5.63, 2.61, 6.68], [9.77, 2.81, 2.3], [7.87, 6.34, 10.25]], "Zn": [[1.49, 4.89, 0.17], [3.81, 2.88, 0.27], [8.69, 0.12, 4.65], [6.33, 9.01, 8.94], [8.2, 8.76, 6.49], [4.29, 9.33, 10.78], [6.19, 10.24, 2.05], [6.18, 9.99, 5.24], [5.15, 3.71, 5.11], [0.14, 7.74, 5.27], [0.52, 10.7, 3.58], [7.39, 4.87, 3.82], [9.52, 3.08, 8.97], [9.1, 7.6, 9.07], [10.13, 2.93, 4.19], [5.7, 6.9, 4.53], [5.45, 1.59, 3.32], [9.96, 5.45, 3.11], [6.41, 6.39, 7.09]]}}, "density": {"method": "The volume that VASP's r²SCAN+rVV10 gave after the learned potential's quench.", "known_error": "It was 4% from the measured density (root mean square) in 45 oxide glasses and dense films.", "g_per_cm3": 6.64}, "thermal_conductivity": {"method": "Calculated by the harmonic theory of Allen and Feldman, in r²SCAN+rVV10 without spin, by our plane-wave PAW DFT code. That relaxed the cell's atoms again at its volume, to 0.003 eV/Å, and found its force constants by perturbation theory, at 500 eV and Γ. They were interpolated to 4×4×4 wavevectors, with the long-ranged forces of the Born charges. A mode's diffusivity sums its couplings to the others by the heat flux, and we gave that sum's delta function a Gaussian's standard deviation of 0.95 meV, which is four spacings of the lower half of the modes. The modes have Bose–Einstein statistics, and the structure is frozen at every temperature. Anharmonicity, the long free paths of sound waves, any electrons' heat and a film's interfaces are left out.", "known_error": "It usually reads low, and it failed its check on films. For about 55 bulk oxide glasses at room temperature, it gave a median 0.8 of the measured value, and 0.65 to 1.1 for eight in ten. About a quarter of those were measured as diffusivities, which we multiplied by our own heat capacities. For 19 oxide and nitride films the median was 0.8 too, but that range was 0.5 to 1.6, and it predicted the changes between one laboratory's films no better than assuming none. In–Zn and In–Ga–Zn oxides read 0.45 to 0.75, and no oxide of Hf or Zr could be checked. Other temperatures are nearly unchecked, and the cold values can be much lower still, as Si₃N₄'s was at 100 K.", "at_300_k_w_per_m_k": 0.845, "along_x_y_and_z_at_300_k_w_per_m_k": [0.84, 0.857, 0.838], "by_temperature_w_per_m_k": {"100 K": 0.486, "150 K": 0.633, "200 K": 0.733, "250 K": 0.8, "300 K": 0.845, "400 K": 0.899, "500 K": 0.927, "600 K": 0.944}}, "dielectric_response": {"method": "Perturbation theory in r²SCAN+rVV10 by our DFT code, on a shifted 2×2×2 mesh, with the ions' part from the harmonic modes at Γ. One soft mode can dominate that part in a cell.", "known_error": "These weren't themselves checked against measurements. In 356 oxide cells both constants were a median 2% above those of a method in VASP, whose static constant erred by about 25% against measured oxides. That one was 1.6 to 1.8 times too high for five of nine films with much La or Zr, and only 0.4 to 0.6 of the four highest measured constants, those of Nb₂O₅, SrTa₂O₆, LaLuO₃ and a bismuth borate.", "electronic_dielectric_constant": 4.59, "static_dielectric_constant": 14.3, "mean_born_charges_e": {"In": 3.25, "O": -2.16, "Zn": 2.16}}, "notes_on_the_results": {"remarks": ["1 of the 6 melts showed Bragg peaks at first, and ended amorphous only when cooled again, faster."]}, "run_times": ["r²SCAN+rVV10 relaxation, perturbation theory with a field and Allen–Feldman sums in our DFT code (103 atoms): 706 s on 16 vCPUs (AMD EPYC)."]}